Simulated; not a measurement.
{"formula": "Y3FeNi8", "space_group": "R-3m", "property": "magnetic moments under pressure", "method": {"name": "r²SCAN, from cells of slightly less and more volume with the shape and atoms relaxed, at 0 K", "program": "dft", "known_error": "In our tests of r²SCAN on three strongly magnetic metals, the net moment's fall with pressure was within 12% of the measured one in two of them, but three times too small in YFe₂, and in 29 crystals whose d ln m/d ln V was 1 or more, another meta-GGA found no magnetic order in half, and typically differed by a factor of two in the rest."}, "notes": ["The remaining notes are on the crystal's structure and ground state.", "r²SCAN puts the magnetic metals Cr, Fe and Co too low in energy beside many of their compounds, so one that has been made can seem unstable, most of all where that element is among its competing phases.", "r²SCAN can give a metal moments that are too large, or that the real one lacks, and can choose the wrong order."], "values": {"log_moment_slope_with_log_volume": 1.36, "hydrostatic_bulk_modulus_GPa": 138}, "structure": {"cell": {"a": 5.007, "c": 23.82}, "sites": [["Y", "3a", 0, 0, 0], ["Y", "6c", 0, 0, 0.1382], ["Fe", "3b", 0, 0, 0.5], ["Ni", "6c", 0, 0, 0.3338], ["Ni", "18h", 0.1649, 0.8351, 0.2504]], "relaxed_in": "r²SCAN", "starting_structure": "a calculated one from the Open Quantum Materials Database"}, "ground_state": {"method": "r²SCAN", "program": "dft", "energy_above_hull_meV_per_atom": 48, "magnetic_order": "ferromagnetic"}, "notes_on_the_results": {"notes": ["With 2% less and more volume (steps of 0.02 in ln V), and the shape and atoms relaxed, in the same magnetic order, the pressure changes by +2.87 and −2.63 GPa, which is a bulk modulus of 138 GPa. Each 1% of volume changes a by 0.36% and c by 0.28%.", "The integral of the spin density's size, which is 0.60 μB per atom, changes by −2.70% when squeezed and by +2.73% when stretched, so d ln m/d ln V is 1.36. The net moment changes by −0.085 and +0.082 μB per formula unit."]}, "run_times": {"this_property": ["r²SCAN relaxation in a fixed cell, 5 runs (12 atoms, 500 k-points, spin-polarised): from 19 s (2 steps) to 51 s (3 steps) on 16 vCPUs (Intel Xeon), summing to 3.3 min."]}}